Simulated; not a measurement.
{"formula": "Cs4AgCd3F12", "space_group": "I4/mmm", "property": "a calculation that gave no result", "of": {"calculation": "magnetocrystalline anisotropy", "settings": {"functional": "r2SCAN", "self-consistent": false}}, "method": {"name": "magnetocrystalline anisotropy, for the crystal as relaxed in r²SCAN", "program": "dft"}, "notes": ["The remaining notes are on the crystal's structure and ground state.", "r²SCAN can choose the wrong magnetic order, or give one to a crystal that really has none."], "caution": "The crystal's structure or ground state is in some doubt; see the notes after the results.", "structure": {"cell": {"a": 9.009, "c": 8.829}, "sites": [["Cs", "8f", 0.25, 0.25, 0.25], ["Ag", "2a", 0, 0, 0], ["Cd", "2b", 0, 0, 0.5], ["Cd", "4c", 0, 0.5, 0], ["F", "4d", 0, 0.5, 0.25], ["F", "4e", 0, 0, 0.2381], ["F", "8i", 0.2561, 0, 0], ["F", "8j", 0.2544, 0.5, 0]], "relaxed_in": "r²SCAN", "starting_structure": "a calculated one from the Alexandria database"}, "ground_state": {"method": "r²SCAN", "program": "dft", "energy_above_hull_meV_per_atom": 19, "magnetic_order": "antiferromagnetic"}, "notes_on_the_results": {"notes": ["The anisotropy is not settled, since second variation couldn't be solved, and self-consistent runs alone aren't made for an order of so low a symmetry. The finest k-mesh has 30 points, with a smearing of 0.05 eV.", "The remaining notes are on the crystal's structure and ground state.", "The crystal's relaxation began in space group Im-3m with 20 atoms in the primitive cell, and didn't keep that symmetry.", "Without a U, the gap in r²SCAN of a compound with moments on an open d shell can be several times too narrow."]}, "run_times": {"this_calculation": ["r²SCAN single point with force-theorem magnetic anisotropy, stopped by an error (40 atoms, 30 k-points, spin-polarised): 3.2 min on 16 vCPUs (Intel Xeon).", "r²SCAN single point (40 atoms, 30 k-points, spin-polarised): 19 s on 16 vCPUs (AMD EPYC).", "pymatgen, Ewald sums of magnetic dipoles: 1 s on 4 vCPUs (Intel Xeon).", "Together these used 57 vCPU-minutes."]}}